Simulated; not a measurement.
{"formula": "Th3P4", "space_group": "I-43d", "property": "band gap", "method": {"name": "HSE06, without phonons or spin–orbit coupling, but for the values that name the coupling", "program": "dft"}, "notes": ["HSE06's band edges were sought on its k-mesh, at points where the ground state's bands lie at or near their edges, and where its own levels pointed to a narrower gap. So a place that symmetry doesn't fix is usually taken from those bands, and is only rough.", "The change that spin–orbit coupling makes to the gap is from HSE06 made self-consistent with it.", "In our tests on 16 gaps under 4 eV, HSE06 with the coupling was 0.2 eV narrower than measured on average, and it can be 1 eV narrower in an ionic crystal.", "Coordinates of k are in the reciprocal axes of the conventional cell."], "structure": {"cell": {"a": 8.674}, "sites": [["Th", "12a", 0.375, 0, 0.25], ["P", "16c", 0.078, 0.078, 0.078]], "relaxed_in": "r²SCAN", "starting_structure": "a measured one from the Crystallography Open Database"}, "values": {"band_gap_eV": 0.67, "gap_type": "indirect", "valence_top_at": "near k = (0.38, 0, 0)", "conduction_bottom_at": "Γ", "least_direct_gap_eV": 0.79, "least_direct_gap_at": "Γ", "band_gap_with_spin_orbit_eV": 0.55, "least_direct_gap_with_spin_orbit_eV": 0.72}, "measured": ["The measured band gap is 0.44 eV, at an unstated temperature, taken here to be of the form with space group I-43d (quoted by Shein and Ivanovskii, arXiv:1009.4282, 2010).", "A measured gap includes the effects of vibrations and of spin–orbit coupling, which usually narrow it, and an optical one is lower again by the exciton's binding. Where the gap is indirect, a value that isn't said to be direct or indirect may be the lowest direct gap.", "Measured: band gap 0.44 eV (experimental value quoted from Schoenes et al.).", "Measured: band gap 0.43 eV (Th3P4 type)."], "ground_state": {"method": "r²SCAN", "program": "dft", "energy_above_hull_meV_per_atom": 0, "band_gap_eV": 0.53, "band_gap_with_spin_orbit_eV": 0.43, "magnetic_order": "none"}, "notes_on_the_results": {"notes": ["At their nearest, the two edges' k-points lie 0.28 Å⁻¹ apart."], "on_the_method": {"known_error": "In our tests on 27 semiconductors to which it gave under 1 eV, HSE06 missed the measured gap by 0.2 eV on average."}}, "run_times": {"this_property": ["HSE06 single point with band energies, 2 runs (14 atoms, bands at 1 k-point): 28 s (3×3×3 k-mesh) and 44 s (4×4×4 k-mesh) on 16 vCPUs (AMD EPYC).", "HSE06+SOC single point with band energies (14 atoms, 3×3×3 k-mesh, bands at 1 k-point): 2.3 min on 32 vCPUs (AMD EPYC).", "Together these used 93 vCPU-minutes."]}}